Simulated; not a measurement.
{"formula": "Ni2AgGa", "space_group": "P4/mmm", "property": "orbital make-up of the electronic states", "method": {"name": "r²SCAN, with Löwdin's projections of the states", "program": "our DFT code", "known_error": "In our tests on 61 crystals, our DFT code and VASP agreed within 0.05 eV on a centre and 1 point on a share nine times in ten, but another choice of orbitals often changes a share by 10 to 60% of itself, and typically moves a centre by 0.1 eV, or by 0.3 for an early metal's d and 0.7 for a metal's p."}, "notes": ["Our DFT code projects the states on free atoms' orbitals, made orthogonal by Löwdin's method, and our own script averages over energy, so counts and shares are approximate.", "A shell's centre is the mean energy of the middle 80% of its filled states, over all its element's atoms, and its marks are the means around their 10% and 90% points. Its count includes its share of the bonds, so a formally empty shell has one too.", "Energies are from the Fermi level, and states are counted down to −12 eV, or −17 for Ga 4s and Ga 4p. A shell may have gaps between its marks, so its centre is a mean and needn't be a level. Weight in a distant band can pull a mark far out, and the centre too.", "Densities of states are of both spins, and are converged to about 5%, except beside narrow peaks and in dips. Those at the Fermi level are averaged over about 0.1 eV, so beside a steep edge they take in its tail.", "The rest of the states lies in shells that aren't named, such as most elements' outer s, or in no orbital, as between the atoms. Most metals' empty p shells aren't projected on, so their neighbours' counts and shares take in part of that weight."], "values": {"filled_shells": {"Ni 3d": {"electrons_per_atom": 8.9, "centre_eV": -1.44, "lower_mark_eV": -3.2, "upper_mark_eV": -0.6}, "Ag 4d": {"electrons_per_atom": 9.7, "centre_eV": -5.47, "lower_mark_eV": -6.3, "upper_mark_eV": -3.1}, "Ga 4s": {"electrons_per_atom": 1.4, "centre_eV": -6.98, "lower_mark_eV": -9.4, "upper_mark_eV": -1.8}, "Ga 4p": {"electrons_per_atom": 2.4, "centre_eV": -4.08, "lower_mark_eV": -7.2, "upper_mark_eV": -1.5}}, "states_at_the_fermi_level_per_eV_per_atom": 0.25, "mean_states_per_eV_per_atom_in_ranges_from_the_fermi_level": {"−1.5 to 0 eV": 1.89, "−0.3 to 0 eV": 0.42, "0 to 0.3 eV": 0.2, "0 to 1.5 eV": 0.35}, "shares_at_the_fermi_level_percent": {"Ni 3d": 62, "Ga 4p": 14, "Ga 4s": 8, "Ag 4d": 3, "the rest": 12}, "states_at_the_fermi_level_per_eV_per_atom_of_its_element": {"Ni 3d": 0.32, "Ag 4d": 0.034, "Ga 4s": 0.085, "Ga 4p": 0.14}}, "structure": {"cell": {"a": 3.847, "c": 3.462}, "sites": [["Ni", "2e", 0, 0.5, 0.5], ["Ag", "1a", 0, 0, 0], ["Ga", "1c", 0.5, 0.5, 0]], "relaxed_in": "r²SCAN", "starting_structure": "a calculated one from the Alexandria database"}, "ground_state": {"method": "r²SCAN", "program": "our DFT code", "energy_above_hull_meV_per_atom": 198, "magnetic_order": "none"}, "notes_on_the_results": {"notes": ["Within 1.5 eV of the Fermi level the density of states, per eV and atom and averaged over about 0.1 eV, is highest (3.41) at −1.05 eV. It stays above half of that from −2.03 to −0.43 eV, which reaches beyond those 1.5 eV. Within 1.5 eV of the Fermi level it is lowest (0.20) at +0.20 eV."]}, "run_times": {"this_property": ["Our DFT code, r²SCAN single point with density of states (4 atoms, 810 k-points, 5,491-point k-mesh for the density of states): 32 s on 4 vCPUs (Intel Xeon)."]}}